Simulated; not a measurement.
{"formula": "Nd2Cu2O5", "space_group": "Pbam", "property": "magnetic ordering temperature, exchange couplings and magnons", "method": {"name": "r²SCAN linear response, with a classical Monte Carlo", "program": "Our DFT code and UppASD 6.0.2", "known_error": "On insulators it came within a fifth of the measured ordering temperature for 10 of 16 in our first test, but within a quarter for only 3 of 11 in a second, where it gave 0.5 to 5 times the measured one."}, "notes": ["The spins are turned slightly, with all the electrons free to relax, and the energy is mapped on E = −Σ J e·e over pairs of unit vectors, so a positive J favours parallel spins.", "The magnons are from linear spin-wave theory without anisotropy.", "The response is on a k-mesh of 90 points, with 372 empty bands and a smearing of 0.05 eV.", "The response leaves out the U with which the crystal was relaxed.", "The Curie–Weiss temperature is much rougher than an ordering temperature, and can have the wrong sign where couplings compete.", "A coupling's neighbours are the number of such pairs that an atom of its first site has, on average.", "With the same couplings, quantum spins S would have mean-field and Curie–Weiss temperatures (S + 1)/S times as large as these classical ones.", "On Cu, r²SCAN's magnons are probably too high, as Sr₂CuO₂Cl₂'s are by over half.", "The remaining notes are on the crystal's structure and ground state.", "Nd is calculated as trivalent, with its 4f electrons held in the core, so their moment and levels are left out. Its PAW file is pslibrary's, regenerated with an added f projector that was set by agreement with VASP.", "In our tests on ten oxides and oxychlorides of divalent Cu, the gap in r²SCAN with a U missed measured ones by 0.4 eV on average, and was from 1.0 too narrow to 0.4 too wide.", "r²SCAN+U can choose the wrong magnetic order, or give one to a crystal that really has none."], "structure": {"cell": {"a": 5.728, "b": 10.016, "c": 3.77}, "sites": [["Nd", "4g", 0.1451, 0.1505, 0], ["Cu", "4h", 0.1894, 0.4064, 0.5], ["O", "2b", 0, 0, 0.5], ["O", "4g", 0.2249, 0.4007, 0], ["O", "4h", 0.0891, 0.7034, 0.5]], "relaxed_in": "r²SCAN+U (U = 3 eV on Cu)", "starting_structure": "a calculated one from the Materials Project"}, "values": {"neel_temperature_without_4f_moments_K": 237, "mean_field_temperature_without_4f_moments_K": 402, "curie_weiss_temperature_without_4f_moments_K": -228, "model_keeps_the_order": true, "magnon_bandwidth_meV": 368, "fastest_magnon_speed_km_per_s": 130, "slowest_magnon_speed_km_per_s": 42, "mean_spins_with_what_they_induce_μB": {"Cu": 0.7}, "chief_couplings": [{"pair": "Cu–Cu", "distance_Å": 2.87, "neighbours": 1, "spins": "opposed", "J_meV": -0.9}, {"pair": "Cu–Cu", "distance_Å": 3.77, "neighbours": 2, "spins": "opposed", "J_meV": -25.8}, {"pair": "Cu–Cu", "distance_Å": 4.02, "neighbours": 1, "spins": "opposed", "J_meV": -22.6}, {"pair": "Cu–Cu", "distance_Å": 4.25, "neighbours": 2, "spins": "parallel", "J_meV": 4.9}, {"pair": "Cu–Cu", "distance_Å": 5.51, "neighbours": 2, "spins": "parallel", "J_meV": 7.1}, {"pair": "Cu–Cu", "distance_Å": 5.68, "neighbours": 4, "spins": "opposed", "J_meV": -0.42}, {"pair": "Cu–Cu", "distance_Å": 8.55, "neighbours": 2, "spins": "opposed", "J_meV": -2.1}]}, "ground_state": {"method": "r²SCAN+U", "program": "our DFT code", "energy_above_hull_meV_per_atom": 32, "magnetic_order_without_4f_moments": "antiferromagnetic"}, "notes_on_the_results": {"notes": ["In this calculation it is an insulator. The 4f spins of Nd are left out, since those electrons are held in the core. So these results are for the other spins alone. In the real crystal the 4f spins couple to those, which can change the order, its temperature and its magnons, most where the other spins' own couplings are weak.", "All of one atom's couplings add up to: Cu +104 meV. In such a sum each counts as positive where it favours this order. The model fades them out between 7 and 14 Å, and each sum is of the faded ones, though the chief couplings are given whole. In the model, parallel spins lie 81 meV per spin above this order, with the structure held.", "In the model this order is stable against every small turn, so no spiral, canting or other order lies lower."]}, "run_times": {"this_property": ["Our DFT code, r²SCAN single point (36 atoms, 36 k-points, spin-polarised, light settings): 20 s on 16 vCPUs (AMD EPYC).", "Our DFT code, r²SCAN single point with exchange couplings (36 atoms, 90 k-points, spin-polarised): 35 min on 16 vCPUs (AMD EPYC).", "UppASD, classical Heisenberg Monte Carlo temperature scan with the model's ground state and spin waves (8 spins and 876 couplings per cell, supercells of some thousands of spins): 28 s on 16 vCPUs (AMD EPYC).", "Together these used 9.5 vCPU-hours."]}}